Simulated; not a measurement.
{"material": "amorphous Si₃₈C₃₂N₃₀ at 2.370 g/cm³", "family": "covalent amorphous films", "design": {"base": "Si", "second": "N", "second_percent": 30, "third": "C", "third_percent": 32, "fourth": null, "fourth_percent": 0, "packing": 81}, "nominal_atomic_percent": {"C": 32.0, "N": 30.0, "Si": 38.0}, "method": "One cell of this glass, which learned potentials quenched from the melt and DFT then relaxed. One cell's values scatter about the glass's. Springs hindered gas molecules from forming while it was hot, and where there is Si they also hinder any O from bonding to C or H. The density is an input. So fast a quench leaves far more dangling bonds than a real film has, and the composition may really crystallise or unmix. VASP then calculated the cells in r²SCAN+rVV10 at one k-point, without spin. A cell counts as relaxed if no force is over 0.15 eV/Å. A learned potential proposes how the ions follow a strain or a field, and directions in which it slides are pinned. That can leave one cell's modulus a fifth too high. The moduli are Voigt's averages, an upper bound. Neighbours are counted within 0.4 Å of the sum of their covalent radii but not across four-membered rings, and their means are over the atoms other than hydrogen. The mean bond length averages each kind of bond's median, and leaves out bonds to hydrogen. The formation energy is from the elements' crystals and molecules, whose runs had their own cutoff and k-meshes, with no correction. The electrons' responses are plain r²SCAN's. The spectrum is of independent electrons on a finer mesh, with the empty bands raised by HSE06's shift. The index is at 633 nm, from ε∞ in a finite field, with that spectrum's dispersion. A defect's absorption can pull a cell's index below √ε∞.", "check_against_measurements": {"summary": "Against measurements on deposited films, at their measured densities, this method's mean error, and its root-mean-square error in a change, were: Young's modulus 15% high and 31% (9 cases, and 4 with no value); index 31% high and 76% (10 cases, and 7 with no value); dielectric constant κ 4% low and 23% (13 cases, and 1 with no value). Over amorphous materials of all sorts, they were 1% high and 2% for 50 bond lengths, and 1% high and 13% for 53 coordination numbers. The index did no better than predicting no change. No formation energy or thermal conductivity was compared.", "properties": {"Young's modulus": {"bar": "missed, with an error in a change of 31%, against a bar of 22% and 143% for predicting no change", "least_change_taken_as_resolved": "37%"}, "dielectric constant κ": {"bar": "missed, with an error in a change of 23%, against a bar of 15% and 40% for predicting no change", "least_change_taken_as_resolved": "27%"}, "mean bond length": {"bar": "missed, with an error in a change of 2.7% among films, against a bar of 2% and 22% for predicting no change", "least_change_taken_as_resolved": "4%"}, "mean coordination number": {"bar": "missed, with an error in a change of 13% (15% among films), against a bar of 10% and 69% for predicting no change", "least_change_taken_as_resolved": "17%"}}, "failed": {"refractive index": "an error in a change of 76%, against a bar of 3.5% and 18% for predicting no change"}}, "atoms_in_the_cell": {"C": 32, "N": 30, "Si": 38}, "density_g_per_cm3": 2.37, "youngs_modulus_gpa": 156.462, "mean_coordination": 3.3, "mean_bond_length_angstrom": 1.766, "formation_energy_ev_per_atom": -0.161, "pressure_gpa": -2.087, "bulk_modulus_gpa": 106.163, "shear_modulus_gpa": 62.367, "hse06_gap_between_levels_at_gamma_ev": 0.148, "failures": ["It gave no response to a field. Its gap in r²SCAN is under 0.25 eV, which is too narrow for a finite field."], "structure_from_the_learned_potential": {"cubic_cell_side_angstrom": 10.946, "positions_angstrom": {"C": [[2.38, 0.795, 5.285], [4.875, 1.011, 5.059], [0.979, 10.355, 7.815], [2.278, 0.664, 10.243], [0.405, 5.637, 10.079], [8.834, 7.647, 3.973], [10.398, 2.036, 7.317], [4.091, 3.821, 4.852], [5.599, 10.088, 9.854], [0.99, 0.905, 4.729], [9.525, 3.248, 7.206], [3.698, 8.731, 5.704], [9.696, 6.712, 4.152], [3.406, 0.431, 3.09], [1.777, 1.825, 10.348], [0.615, 1.933, 8.026], [1.387, 0.76, 7.54], [0.295, 4.652, 9.18], [4.345, 2.657, 2.111], [6.193, 1.414, 10.78], [5.315, 0.344, 10.575], [5.577, 5.962, 6.448], [3.543, 0.75, 4.522], [4.934, 8.84, 9.835], [9.641, 2.002, 1.659], [2.438, 1.136, 6.7], [3.77, 1.301, 2.083], [8.683, 1.007, 1.376], [7.69, 5.101, 8.319], [8.753, 5.908, 7.998], [10.819, 1.822, 2.362], [3.048, 3.689, 5.726]], "N": [[4.644, 4.056, 10.87], [0.985, 9.762, 2.506], [7.366, 8.558, 8.32], [10.037, 4.871, 1.681], [6.896, 2.721, 5.907], [9.824, 8.176, 9.522], [6.589, 0.305, 7.392], [2.991, 8.093, 3.068], [0.379, 4.149, 4.229], [9.514, 1.828, 4.798], [9.904, 8.186, 6.792], [4.964, 2.66, 7.989], [8.412, 10.773, 9.699], [0.512, 7.407, 0.927], [1.959, 8.346, 9.714], [5.286, 6.135, 5.319], [0.952, 8.346, 5.352], [9.276, 9.153, 1.201], [0.175, 10.019, 10.776], [2.188, 5.313, 1.461], [0.406, 5.675, 6.415], [4.506, 9.429, 6.164], [8.655, 2.903, 10.237], [2.579, 6.113, 4.715], [2.833, 3.658, 8.554], [7.229, 3.688, 1.525], [4.396, 5.674, 2.44], [8.496, 4.15, 4.073], [3.32, 9.682, 0.911], [6.936, 9.588, 5.188]], "Si": [[4.093, 5.466, 4.104], [7.06, 3.757, 3.217], [3.38, 8.328, 10.79], [10.722, 7.134, 5.728], [5.88, 5.576, 8.258], [3.188, 6.818, 1.778], [3.704, 0.331, 0.488], [0.542, 5.649, 0.96], [5.713, 2.922, 0.817], [8.913, 7.748, 8.115], [8.918, 10.424, 2.343], [10.411, 0.782, 5.892], [6.509, 2.066, 7.506], [3.678, 4.299, 1.479], [1.556, 4.855, 5.353], [0.423, 7.48, 10.09], [8.552, 3.036, 5.52], [5.879, 10.656, 5.887], [0.149, 0.16, 3.133], [10.304, 4.905, 7.593], [0.076, 9.515, 6.492], [4.441, 3.916, 9.153], [5.961, 7.746, 8.886], [0.073, 9.013, 1.282], [1.325, 3.152, 9.177], [8.18, 3.285, 8.589], [5.569, 2.642, 4.685], [7.891, 9.21, 3.96], [8.95, 3.559, 0.93], [0.107, 2.434, 4.027], [1.363, 10.014, 9.542], [7.075, 10.236, 8.717], [9.485, 9.627, 10.445], [9.937, 4.933, 3.445], [8.01, 1.26, 10.668], [3.395, 2.642, 7.199], [2.412, 7.81, 4.669], [2.704, 9.705, 2.485]]}}, "structure_relaxed_by_dft": {"cubic_cell_side_angstrom": 10.946, "positions_angstrom": {"C": [[2.369, 0.714, 5.317], [4.822, 1.01, 5.11], [0.938, 10.378, 7.816], [2.244, 0.693, 10.279], [0.413, 5.655, 10.056], [8.767, 7.577, 3.932], [10.459, 2.052, 7.312], [4.087, 3.83, 4.824], [5.595, 10.117, 9.823], [0.968, 0.843, 4.768], [9.546, 3.244, 7.201], [3.676, 8.788, 5.731], [9.73, 6.686, 4.139], [3.378, 0.473, 3.082], [1.721, 1.842, 10.395], [0.644, 1.923, 8.064], [1.428, 0.751, 7.581], [0.314, 4.647, 9.178], [4.377, 2.682, 2.167], [6.195, 1.445, 10.731], [5.298, 0.369, 10.543], [5.633, 5.966, 6.399], [3.513, 0.718, 4.525], [4.911, 8.856, 9.786], [9.639, 1.965, 1.681], [2.464, 1.097, 6.708], [3.791, 1.313, 2.077], [8.686, 0.967, 1.416], [7.717, 5.077, 8.304], [8.756, 5.908, 7.985], [10.837, 1.805, 2.378], [3.056, 3.718, 5.732]], "N": [[4.612, 4.021, 10.871], [0.97, 9.759, 2.516], [7.369, 8.583, 8.273], [10.07, 4.827, 1.662], [6.889, 2.733, 5.888], [9.805, 8.182, 9.516], [6.615, 0.326, 7.385], [2.994, 8.125, 3.051], [0.394, 4.136, 4.248], [9.522, 1.795, 4.814], [9.929, 8.177, 6.793], [4.982, 2.67, 7.985], [8.417, 10.773, 9.714], [0.498, 7.402, 0.919], [1.926, 8.379, 9.71], [5.291, 6.196, 5.291], [0.964, 8.366, 5.341], [9.254, 9.127, 1.214], [0.151, 10.017, 10.807], [2.207, 5.338, 1.468], [0.436, 5.706, 6.42], [4.485, 9.396, 6.314], [8.666, 2.879, 10.242], [2.581, 6.144, 4.687], [2.845, 3.643, 8.547], [7.238, 3.718, 1.512], [4.422, 5.707, 2.426], [8.526, 4.101, 4.051], [3.307, 9.707, 0.897], [6.832, 9.57, 5.167]], "Si": [[4.098, 5.49, 4.093], [7.072, 3.803, 3.207], [3.37, 8.363, 10.763], [10.708, 7.137, 5.66], [5.889, 5.611, 8.237], [3.208, 6.849, 1.773], [3.716, 0.359, 0.479], [0.558, 5.646, 0.953], [5.744, 2.928, 0.8], [8.908, 7.765, 8.097], [8.858, 10.362, 2.39], [10.394, 0.762, 5.916], [6.525, 2.074, 7.488], [3.687, 4.316, 1.5], [1.568, 4.873, 5.352], [0.397, 7.5, 10.081], [8.552, 3.015, 5.506], [5.86, 10.64, 5.921], [0.098, 0.125, 3.165], [10.346, 4.914, 7.577], [0.113, 9.468, 6.483], [4.439, 3.904, 9.141], [5.95, 7.778, 8.837], [0.047, 8.997, 1.313], [1.348, 3.166, 9.194], [8.212, 3.264, 8.589], [5.543, 2.647, 4.663], [7.873, 9.107, 4.026], [8.975, 3.545, 0.934], [0.13, 2.427, 4.032], [1.306, 10.037, 9.558], [7.087, 10.255, 8.708], [9.461, 9.613, 10.471], [9.949, 4.942, 3.449], [8.011, 1.239, 10.694], [3.415, 2.625, 7.16], [2.417, 7.837, 4.653], [2.686, 9.741, 2.465]]}}, "run_times": ["melt and quenches on learned NEPs in LAMMPS, and an anneal on PET-MAD-S 1.6, 6 runs (100 atoms): 4,368 to 4,687 s each on 4 vCPUs (AMD EPYC).", "r²SCAN+rVV10 relaxation in VASP, 6 runs (100 atoms): 559 to 1,169 s each on 16 vCPUs (AMD EPYC).", "r²SCAN response to a field in VASP, with no result, 2 runs: 50 to 104 s each on 16 vCPUs (AMD EPYC, Intel Xeon).", "r²SCAN+rVV10 elastic constants in VASP, 6 runs (100 atoms): 763 to 1,406 s each on 16 vCPUs (AMD EPYC, Intel Xeon).", "HSE06 levels in VASP, 4 runs (100 atoms): 102 to 813 s each on 16 vCPUs (AMD EPYC).", "r²SCAN optical spectrum in VASP, 4 runs (100 atoms): 353 to 846 s each on 16 vCPUs (AMD EPYC, Intel Xeon).", "r²SCAN response to a field in VASP, 2 runs (100 atoms): 1,037 to 2,872 s each on 16 vCPUs (AMD EPYC, Intel Xeon).", "a step, with no result, 2 runs: 5,781 to 14,867 s each on 16 vCPUs (AMD EPYC, Intel Xeon).", "r²SCAN+rVV10 force constants in VASP, 2 runs (100 atoms): 518 to 855 s each on 16 vCPUs (AMD EPYC, Intel Xeon)."]}